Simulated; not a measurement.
{"case": "O as an interstitial at the interface of TiSi(010) on Si(110)", "method": "The results below are calculated by density functional theory, and not measured. Each follows the name of its functional. The learned potential PET-MAD relaxed 327 starting structures. From its lowest, the roomiest holes and displacements of the best, r²SCAN in our DFT code (PAW, 500 eV, Gaussian smearing of 0.1 eV) relaxed 35 to 0.02 eV/Å on a shifted 3×3 k-mesh, and gave the listed sites' values on 6×5. The slab has a dipole correction. Its two ends are held, at the distance that PET-MAD's relaxation or else the clean cell gave, unless r²SCAN's stress across it was over 0.3 GPa and so reset that. HSE06, also in our DFT code, ran on the whole cell at r²SCAN's structures. Its value is its difference from r²SCAN on 4×3, added to r²SCAN's. Taking that on 3×3 instead moves the energies and shifts that are given by up to 0.01 eV. For 4 of HSE06's sites our DFT code warned that a state with a gap or unpaired electrons might lie lower, which wasn't pursued. Band edges are the bulk crystal's in the same functional, placed in the cell by the potential at its atoms. For the lower density, only each region's lowest site, and any undistorted rival of a distorted one, were relaxed again by r²SCAN in a wider cell, with spin where they had it and values on 3×3. The meshes leave a change of under about 0.03 eV between the densities unresolved. A site has spin only where a moment is given. Nothing has spin–orbit coupling.", "check_against_measurements": "This method failed its check against measurements: r²SCAN missed 14 segregation and partition energies at silicides and germanides by 0.46 eV (root mean square), against 0.28 eV for guessing zero, though nearly all of those rest on one study each and about half weren't at equilibrium. Its shifts at the lowest site missed 22 measured changes in the effective barrier, mostly at unknown densities of dopant, by 0.26 eV, against 0.29 eV for guessing no change, and had the right sign for only 11 of the 15 that were 0.1 eV or more. No measurement tested the segregation energy from the semiconductor's interior, which site is lowest, the barriers themselves, or any value in HSE06 or at the lower density.", "numerical_checks": "In 24 cases at contacts, r²SCAN single points in VASP came within 0.08 eV of our DFT code's for one segregation energy each and any shift, and a finer k-mesh moved those by up to 0.04 eV. A longer search found no lower site for that energy but for a form of Se in Si that only a dense sheet can take. A slab thinner by a fifth moved four dopants' energies at one contact by up to 0.07 eV from the semiconductor's interior and 0.13 eV from the metal's.", "limits": "This is one ordered interface at 0 K, with one dopant atom in each cell. It has no steps, dislocations, vacancies, clusters or second phases, which can dominate a real sample, and nothing tests whether so much of the dopant would dissolve.", "interface": "Calculated figures here are r²SCAN's, unless another method is named. TiSi (FeB type, space group Pnma, with a = 6.51, b = 3.63 and c = 4.99 Å before straining) is laid with its (010) face on Si(110), and its [1 0 −1] direction along the semiconductor's [0 0 1]. The semiconductor has r²SCAN's own lattice, and the contact is strained to fit it, by −0.2% along that direction and −2.8% across it, with a shear strain of 3.8%. That leaves it under a mean compression of 5.2 GPa, which a relaxed film lacks. That stress raises a dopant's energy inside the contact by about 0.16 eV for each 5 Å³ that it adds, and does the opposite for one that shrinks the crystal. This orientation was picked because it fits a small cell, and needn't be the one in which a real film grows. The Si ends in a plane of 6 Si. The next plane has 2 Si, and the one over it 4 Ti and 4 Si. At the interface, 2 Si lie off the contact's own sites, and are counted with it. The bonds from the semiconductor to the contact, up to 1.2 times the sum of the covalent radii, are 7 Si–Ti of 2.59 to 3.10 Å and 6 Si–Si of 2.33 to 2.62 Å. The slab has 29 Å of the semiconductor under 16 Å of the contact. The contact's far face is held on the strained crystal's sites, and is bare. The clean slab is calculated without spin, though r²SCAN would give that face moments of up to 0.3 μB an atom. Hydrogen closes every bond of the semiconductor's far face. The learned potential PET-MAD searched over where each crystal ends and how the two lie, with single atoms of Ti and Si added or removed, and r²SCAN relaxed 10 of its lowest structures. The lowest of those was taken. Short anneals with that potential then found no lower arrangement of the same atoms. The search may have missed a lower structure, and kept only abrupt ones, so any mixing or further reaction of the two crystals is left out. The structure wasn't compared with a measured one.", "definitions": "The segregation energy is that of the cell with O on the lowest site found at the interface, less that with it on the lowest found in one side's interior, both as an interstitial. It is negative where the dopant prefers the interface, which reaches from about 3.6 Å under the boundary to 4.4 Å over it. The boundary is the height at which Si, below, meets TiSi. The energies in sites count from that lowest site at the interface. Every cell is neutral and has one dopant, so in an interior too the dopants form a sheet. Its carriers can pass to the other side, 1 to 2 nm away, so that reference isn't a bulk crystal's at a set Fermi level. The shift is the doped cell's barrier for electrons less the clean cell's, from the electrostatic potential at the deep atoms of each side, so that it includes any band bending in the first 1 to 2 nm. The barrier for holes changes by as much the other way. A barrier lies between the Fermi level and a band edge of bulk Si, and is negative where the Fermi level is in that band. O was also tried in place of Si or Ti, with DFT only where the potential put that near the lowest. Sites that replace different atoms are compared at the chemical potentials that the crystals Si and TiSi set.", "warnings": ["Some of these results are doubtful; see the notes after them."], "dopant_density_in_1e14_per_cm2": 1.59, "segregation_energy_eV": {"from the interior of Si": {"r2SCAN": -0.38, "HSE06": -0.45}, "from the interior of TiSi": {"r2SCAN": -1.69, "HSE06": -1.93}}, "electron_barrier_shift_eV": {"r2SCAN": 0.06, "HSE06": 0.09}, "lowest_site_at_the_interface": {"relaxed_in": "r2SCAN", "place": "the interface", "sort": "as an interstitial", "height_over_the_boundary_A": -1.6, "neighbours": "2 Si at 1.64 Å", "largest_move_of_another_atom_A": 1.0}, "partition_energy_eV": {"inside TiSi less inside Si": {"r2SCAN": 1.31, "HSE06": 1.47}}, "barriers_eV": {"r2SCAN": {"clean": {"for electrons": 0.29, "for holes": 0.49}, "doped": {"for electrons": 0.35, "for holes": 0.43}}, "HSE06": {"clean": {"for electrons": 0.42, "for holes": 0.73}, "doped": {"for electrons": 0.51, "for holes": 0.64}}}, "at_a_lower_density_in_r2SCAN": {"dopant_density_in_1e14_per_cm2": 0.8, "segregation_energy_eV": {"from the interior of Si": -0.41, "from the interior of TiSi": -1.72}, "electron_barrier_shift_eV": 0.02, "neighbours_at_the_interface": "2 Si at 1.63 Å"}, "sites": [{"relaxed_in": "r2SCAN", "place": "the interior of Si", "sort": "as an interstitial", "height_over_the_boundary_A": -15.1, "neighbours": "2 Si at 1.61 Å", "counts_as_the_interface": false, "energy_eV": {"r2SCAN": 0.38, "HSE06": 0.45}}, {"relaxed_in": "r2SCAN", "place": "the interface", "sort": "as an interstitial", "height_over_the_boundary_A": -1.6, "neighbours": "2 Si at 1.64 Å", "largest_move_of_another_atom_A": 1.0, "counts_as_the_interface": true, "energy_eV": {"r2SCAN": 0.0, "HSE06": 0.0}, "electron_barrier_shift_eV": {"r2SCAN": 0.06, "HSE06": 0.09}}, {"relaxed_in": "r2SCAN", "place": "the interface", "sort": "as an interstitial", "height_over_the_boundary_A": -1.5, "neighbours": "2 Si at 1.61 to 1.64 Å", "counts_as_the_interface": true, "energy_eV": {"r2SCAN": 0.04, "HSE06": 0.14}, "electron_barrier_shift_eV": {"r2SCAN": 0.01, "HSE06": 0.01}}, {"relaxed_in": "r2SCAN", "place": "the interface", "sort": "as an interstitial", "height_over_the_boundary_A": -1.1, "neighbours": "2 Si at 1.67 Å", "largest_move_of_another_atom_A": 1.0, "counts_as_the_interface": true, "energy_eV": {"r2SCAN": 0.09}, "electron_barrier_shift_eV": {"r2SCAN": 0.18}}, {"relaxed_in": "r2SCAN", "place": "the interface", "sort": "as an interstitial", "height_over_the_boundary_A": 0.3, "neighbours": "1 Si at 1.66 Å and 2 Ti at 2.00 to 2.11 Å", "largest_move_of_another_atom_A": 0.7, "counts_as_the_interface": true, "energy_eV": {"r2SCAN": 0.06}, "electron_barrier_shift_eV": {"r2SCAN": 0.02}}, {"relaxed_in": "r2SCAN", "place": "the interior of TiSi", "sort": "as an interstitial", "height_over_the_boundary_A": 5.3, "neighbours": "1 Si at 1.73 Å and 4 Ti at 2.02 to 2.29 Å", "counts_as_the_interface": false, "energy_eV": {"r2SCAN": 1.69, "HSE06": 1.93}}, {"relaxed_in": "r2SCAN", "place": "the interior of TiSi", "sort": "as an interstitial", "height_over_the_boundary_A": 6.4, "neighbours": "1 Si at 1.68 Å and 3 Ti at 1.94 to 2.04 Å", "counts_as_the_interface": false, "energy_eV": {"r2SCAN": 1.81}}, {"relaxed_in": "r2SCAN", "place": "the interior of TiSi", "sort": "in place of Si", "height_over_the_boundary_A": 7.1, "neighbours": "5 Ti at 1.87 to 2.32 Å", "replaces_atom": 117, "moved_off_that_site_A": 0.7, "counts_as_the_interface": false, "energy_eV": {"r2SCAN": 1.73}}], "change_in_an_electrons_potential_energy": {"about": "In r²SCAN, with the dopant on that lowest site: the median over the other atoms in slices of 4 Å, against the deep atoms of Si.", "height_over_the_boundary_A": [-30, -27, -23, -18, -13, -9, -6, -2, 2, 6, 10, 14, 16], "eV": [0.0, 0.0, 0.0, 0.0, 0.0, 0.0, 0.0, -0.02, -0.04, -0.06, -0.06, -0.06, -0.06]}, "structures": {"about": "Cartesian positions in Å, both relaxed in r²SCAN. The doped one has the lowest site at the interface, and began from PET-MAD's relaxed structure. Atoms count from 1.", "cell": [[3.8496, 5.4442, 0.0], [-7.6993, 5.4442, 0.0], [0.0, 0.0, 60.0668]], "boundary_z": 37.27, "held_atoms": [1, 2, 3, 4, 13, 14, 15, 16, 25, 26, 27, 28, 37, 38, 39, 40, 41, 42, 149, 150, 151, 152, 153, 154, 155, 156, 169, 170, 171, 172, 173, 174, 175, 176], "clean": ["Si -3.870 5.435 7.718", "Si -1.946 6.774 7.718", "Si -1.946 8.147 9.627", "Si -3.870 4.062 9.627", "Si -3.870 5.424 11.549", "Si -1.945 6.785 11.549", "Si -1.944 8.146 13.472", "Si -3.869 4.063 13.472", "Si -3.868 5.424 15.397", "Si -1.943 6.785 15.397", "Si -1.943 8.146 17.322", "Si -3.867 4.063 17.322", "Si 3.829 5.435 7.717", "Si -5.795 6.774 7.717", "Si 1.904 2.703 9.626", "Si -3.870 9.506 9.626", "Si 3.830 5.424 11.548", "Si -5.794 6.785 11.548", "Si 1.905 2.702 13.471", "Si -3.869 9.507 13.471", "Si 3.831 5.424 15.395", "Si -5.793 6.785 15.395", "Si 1.907 2.702 17.319", "Si -3.867 9.507 17.320", "Si -0.021 5.435 7.717", "Si 1.904 6.774 7.717", "Si -1.946 2.703 9.626", "Si -0.021 4.062 9.626", "Si -0.020 5.424 11.549", "Si 1.905 6.785 11.548", "Si -1.944 2.702 13.472", "Si -0.019 4.063 13.472", "Si -0.019 5.424 15.397", "Si 1.906 6.785 15.396", "Si -1.943 2.702 17.321", "Si -0.018 4.063 17.322", "H -3.870 4.567 6.501", "H -1.946 7.642 6.501", "H -3.870 10.011 6.500", "H -5.794 7.641 6.500", "H -0.020 4.567 6.501", "H -1.945 2.198 6.501", "Si -3.867 5.424 19.248", "Si -1.942 6.785 19.248", "Si -1.942 8.145 21.174", "Si -3.866 4.063 21.173", "Si -3.866 5.423 23.099", "Si -1.941 6.785 23.100", "Si -1.941 8.144 25.027", "Si -3.866 4.062 25.026", "Si -3.866 5.420 26.955", "Si -1.942 6.783 26.956", "Si -1.943 8.137 28.888", "Si -3.867 4.055 28.883", "Si 3.833 5.424 19.244", "Si -5.791 6.786 19.243", "Si 1.909 2.703 21.166", "Si -3.866 9.508 21.168", "Si 3.835 5.425 23.091", "Si -5.789 6.786 23.088", "Si 1.911 2.705 25.009", "Si -3.863 9.509 25.014", "Si 3.839 5.428 26.936", "Si -5.786 6.789 26.928", "Si 1.916 2.714 28.841", "Si -3.856 9.514 28.859", "Si -0.017 5.424 19.247", "Si 1.908 6.785 19.245", "Si -1.942 2.702 21.169", "Si -0.017 4.063 21.172", "Si -0.016 5.424 23.098", "Si 1.909 6.785 23.093", "Si -1.941 2.702 25.017", "Si -0.016 4.064 25.024", "Si -0.016 5.424 26.952", "Si 1.911 6.784 26.940", "Si -1.939 2.699 28.863", "Si -0.016 4.065 28.880", "Si -3.873 5.412 30.814", "Si -1.949 6.777 30.822", "Si -1.957 8.107 32.773", "Si -3.889 4.034 32.742", "Si -3.887 5.393 34.677", "Si -1.949 6.738 34.726", "Si -2.080 7.944 36.746", "Si -4.039 3.983 36.582", "Si -3.848 10.880 30.779", "Si -5.777 6.797 30.752", "Si 1.938 2.745 32.643", "Si -3.837 9.536 32.710", "Si 0.026 0.054 34.607", "Si -5.761 6.829 34.536", "Si 2.049 2.935 36.284", "Si -3.714 9.740 36.615", "Si -0.017 5.426 30.813", "Si 1.913 6.780 30.781", "Si -1.945 2.708 32.690", "Si -0.016 4.061 32.741", "Si -0.009 5.392 34.701", "Si 1.890 6.778 34.590", "Si -2.051 2.660 36.531", "Si -0.061 4.017 36.655", "Ti 1.283 3.524 38.951", "Ti -7.450 5.613 38.976", "Si -0.340 5.495 38.693", "Si -1.035 2.499 38.875", "Ti -1.170 4.171 40.784", "Ti 1.240 3.502 42.593", "Ti -7.474 5.580 42.590", "Ti 1.639 6.272 40.656", "Si 0.246 1.966 40.794", "Si -0.033 5.640 42.552", "Si -1.223 2.342 42.585", "Si -4.755 9.577 40.792", "Ti -1.151 4.175 44.399", "Ti 1.645 6.260 44.406", "Si 0.252 1.948 44.417", "Si -4.762 9.583 44.425", "Ti -2.688 6.306 38.860", "Ti -3.601 2.720 38.799", "Si -3.770 8.521 38.936", "Si -5.036 4.799 38.818", "Ti -5.006 6.885 40.763", "Ti -2.602 6.204 42.540", "Ti -3.651 2.860 42.541", "Ti -2.185 8.980 40.799", "Si -3.597 4.656 40.682", "Si -3.902 8.329 42.608", "Si -5.032 5.088 42.573", "Si -0.919 6.832 40.683", "Ti -5.015 6.884 44.422", "Ti -2.191 8.996 44.403", "Si -3.590 4.670 44.398", "Si -0.912 6.859 44.396", "Si -5.215 6.891 38.025", "Si 1.828 6.035 37.887", "Ti 1.243 3.489 46.245", "Ti -7.487 5.585 46.249", "Si -0.045 5.621 46.237", "Si -1.210 2.359 46.239", "Ti -1.163 4.175 48.072", "Ti 1.244 3.483 49.911", "Ti -7.496 5.581 49.913", "Ti 1.651 6.263 48.072", "Si 0.250 1.952 48.071", "Si -0.045 5.618 49.897", "Si -1.207 2.355 49.897", "Si -4.760 9.579 48.072", "Ti -1.162 4.168 51.736", "Ti 1.244 3.487 53.567", "Ti -7.494 5.583 53.567", "Ti 1.649 6.264 51.736", "Si 0.251 1.951 51.736", "Si -0.045 5.616 53.567", "Si -1.208 2.355 53.567", "Si -4.762 9.579 51.736", "Ti -2.606 6.205 46.234", "Ti -3.646 2.857 46.238", "Si -3.887 8.338 46.244", "Si -5.050 5.076 46.240", "Ti -5.014 6.892 48.073", "Ti -2.607 6.204 49.912", "Ti -3.648 2.858 49.912", "Ti -2.193 8.986 48.073", "Si -3.598 4.673 48.069", "Si -3.894 8.339 49.897", "Si -5.054 5.077 49.898", "Si -0.912 6.856 48.069", "Ti -5.011 6.890 51.736", "Ti -2.606 6.209 53.567", "Ti -3.645 2.861 53.567", "Ti -2.201 8.986 51.736", "Si -3.599 4.673 51.736", "Si -3.894 8.338 53.567", "Si -5.058 5.077 53.567", "Si -0.912 6.857 51.736"], "doped": ["Si -3.870 5.435 7.591", "Si -1.946 6.774 7.591", "Si -1.946 8.147 9.500", "Si -3.870 4.062 9.500", "Si -3.854 5.423 11.423", "Si -1.929 6.785 11.423", "Si -1.917 8.145 13.347", "Si -3.841 4.062 13.348", "Si -3.828 5.422 15.274", "Si -1.903 6.784 15.272", "Si -1.890 8.144 17.198", "Si -3.815 4.061 17.200", "Si 3.829 5.435 7.591", "Si -5.795 6.774 7.590", "Si 1.904 2.703 9.499", "Si -3.870 9.506 9.499", "Si 3.846 5.423 11.423", "Si -5.779 6.785 11.422", "Si 1.933 2.700 13.347", "Si -3.841 9.507 13.347", "Si 3.871 5.422 15.273", "Si -5.752 6.784 15.272", "Si 1.960 2.699 17.198", "Si -3.815 9.506 17.199", "Si -0.021 5.435 7.591", "Si 1.904 6.774 7.591", "Si -1.946 2.703 9.500", "Si -0.021 4.062 9.500", "Si -0.004 5.423 11.423", "Si 1.921 6.785 11.423", "Si -1.916 2.700 13.348", "Si 0.009 4.062 13.348", "Si 0.022 5.422 15.273", "Si 1.947 6.784 15.273", "Si -1.890 2.699 17.199", "Si 0.035 4.061 17.199", "H -3.870 4.567 6.375", "H -1.946 7.642 6.375", "H -3.870 10.011 6.374", "H -5.794 7.641 6.373", "H -0.020 4.567 6.375", "H -1.945 2.198 6.374", "Si -3.802 5.421 19.126", "Si -1.877 6.783 19.122", "Si -1.864 8.143 21.047", "Si -3.788 4.060 21.053", "Si -3.775 5.420 22.981", "Si -1.850 6.782 22.971", "Si -1.838 8.142 24.893", "Si -3.762 4.059 24.910", "Si -3.749 5.417 26.842", "Si -1.825 6.780 26.813", "Si -1.813 8.142 28.730", "Si -3.735 4.054 28.775", "Si 3.898 5.421 19.125", "Si -5.726 6.783 19.124", "Si 1.987 2.699 21.049", "Si -3.788 9.505 21.051", "Si 3.924 5.421 22.978", "Si -5.699 6.782 22.974", "Si 2.014 2.699 24.898", "Si -3.761 9.506 24.905", "Si 3.953 5.423 26.833", "Si -5.670 6.784 26.823", "Si 2.045 2.704 28.742", "Si -3.732 9.513 28.764", "Si 0.048 5.421 19.125", "Si 1.973 6.783 19.124", "Si -1.864 2.698 21.050", "Si 0.061 4.060 21.051", "Si 0.074 5.419 22.978", "Si 1.999 6.782 22.976", "Si -1.838 2.696 24.902", "Si 0.087 4.058 24.904", "Si 0.099 5.416 26.831", "Si 2.024 6.778 26.826", "Si -1.814 2.690 28.752", "Si 0.111 4.053 28.759", "Si -3.720 5.410 30.715", "Si -1.803 6.777 30.640", "Si -1.792 8.141 32.545", "Si -3.723 4.061 32.673", "Si -3.722 5.429 34.637", "Si -1.733 6.693 34.386", "Si -2.020 8.148 37.126", "Si -3.190 4.748 36.866", "Si -3.715 10.878 30.697", "Si -5.630 6.781 30.658", "Si 2.100 2.718 32.554", "Si -3.694 9.545 32.643", "Si 0.176 0.058 34.578", "Si -5.613 6.851 34.491", "Si 2.120 2.943 36.276", "Si -3.709 9.833 36.656", "Si 0.118 5.410 30.690", "Si 2.041 6.773 30.675", "Si -1.809 2.689 32.595", "Si 0.144 4.007 32.596", "Si 0.156 5.316 34.543", "Si 2.011 6.780 34.519", "Si -2.021 2.653 36.484", "Si -0.012 4.019 36.572", "Ti 1.254 3.562 38.945", "Ti -7.493 5.606 39.014", "Si -0.367 5.536 38.680", "Si -1.042 2.503 38.840", "Ti -1.219 4.182 40.762", "Ti 1.210 3.507 42.595", "Ti -7.503 5.590 42.589", "Ti 1.615 6.285 40.644", "Si 0.210 1.990 40.788", "Si -0.057 5.645 42.543", "Si -1.248 2.354 42.579", "Si -4.797 9.589 40.807", "Ti -1.176 4.182 44.395", "Ti 1.624 6.269 44.403", "Si 0.228 1.956 44.416", "Si -4.784 9.590 44.423", "Ti -2.742 6.259 38.889", "Ti -3.612 2.759 38.783", "Si -3.864 8.482 38.955", "Si -5.116 4.717 38.717", "Ti -5.049 6.896 40.761", "Ti -2.629 6.204 42.529", "Ti -3.671 2.872 42.542", "Ti -2.237 8.967 40.794", "Si -3.665 4.650 40.669", "Si -3.929 8.329 42.608", "Si -5.065 5.085 42.561", "Si -0.929 6.842 40.676", "Ti -5.040 6.887 44.411", "Ti -2.215 8.998 44.401", "Si -3.613 4.678 44.392", "Si -0.936 6.862 44.388", "Si -5.336 6.860 38.030", "Si 1.806 6.038 37.869", "Ti 1.227 3.493 46.246", "Ti -7.505 5.588 46.247", "Si -0.061 5.626 46.232", "Si -1.226 2.364 46.238", "Ti -1.174 4.178 48.068", "Ti 1.238 3.485 49.912", "Ti -7.501 5.583 49.912", "Ti 1.641 6.266 48.069", "Si 0.239 1.956 48.070", "Si -0.051 5.620 49.895", "Si -1.212 2.357 49.897", "Si -4.771 9.582 48.071", "Ti -1.162 4.168 51.736", "Ti 1.244 3.487 53.567", "Ti -7.494 5.583 53.567", "Ti 1.649 6.264 51.736", "Si 0.251 1.951 51.736", "Si -0.045 5.616 53.567", "Si -1.208 2.355 53.567", "Si -4.762 9.579 51.736", "Ti -2.622 6.208 46.233", "Ti -3.661 2.863 46.228", "Si -3.906 8.340 46.241", "Si -5.067 5.081 46.237", "Ti -5.027 6.893 48.070", "Ti -2.612 6.205 49.911", "Ti -3.654 2.859 49.909", "Ti -2.205 8.989 48.070", "Si -3.609 4.675 48.066", "Si -3.899 8.340 49.895", "Si -5.060 5.078 49.897", "Si -0.922 6.859 48.065", "Ti -5.011 6.890 51.736", "Ti -2.606 6.209 53.567", "Ti -3.645 2.861 53.567", "Ti -2.201 8.986 51.736", "Si -3.598 4.673 51.736", "Si -3.894 8.338 53.567", "Si -5.058 5.077 53.567", "Si -0.912 6.857 51.736", "O -1.469 7.719 35.644"]}, "notes_on_the_results": {"warnings": ["In r²SCAN a site at the interface is only 0.09 eV over the interface's lowest and gives a shift of +0.18 eV, so the shift hangs on which is taken.", "In r²SCAN the fit leaves TiSi under a mean pressure of 5.2 GPa, which can move a misfitting dopant's energy there by tenths of an eV from a relaxed film's."]}, "run_times": ["r²SCAN relaxation in our DFT code, 45 runs (176 to 177 atoms): 171 to 770 s each on 16 vCPUs (AMD EPYC).", "search of the dopant's sites with the learned potential PET-MAD (176 atoms): 655 s on 16 vCPUs (Intel Xeon).", "r²SCAN single point in our DFT code, 22 runs (2 to 177 atoms): 3 to 732 s each on 16 vCPUs (AMD EPYC).", "HSE06 single point in our DFT code, 10 runs (176 to 177 atoms): 264 to 459 s each on 32 vCPUs (AMD EPYC).", "r²SCAN relaxation in our DFT code, 4 runs (352 to 353 atoms): 317 to 589 s each on 32 vCPUs (AMD EPYC).", "r²SCAN single point in our DFT code, 4 runs (352 to 353 atoms): 238 to 459 s each on 32 vCPUs (AMD EPYC).", "r²SCAN band edges of a bulk crystal in our DFT code, 2 runs (2 atoms): 5 s each on 16 vCPUs (AMD EPYC).", "HSE06 band edges of a bulk crystal in our DFT code (2 atoms): 7 s on 16 vCPUs (AMD EPYC)."]}